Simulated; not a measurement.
{"formula": "Na2InNpSe4", "space_group": "P2/m", "property": "electric field gradients and quadrupole couplings", "method": {"name": "r²SCAN+rVV10", "program": "dft", "known_error": "In our tests on 74 crystals, none a known magnet or with a U, 83 quadrupole couplings lay typically 10% from the measured ones, but small ones can be far off, and in four salts with nearly degenerate d orbitals Fe's Mössbauer splittings were mostly 1.6 to 3 times too large."}, "notes": ["The gradients are for atoms at rest. Vzz is the tensor's principal value of largest size. A coupling is the size of eQVzz/h, for the isotope's tabulated quadrupole moment Q (Stone, IAEA, INDC(NDS)-0833, 2021). A site's number counts its element's sites in the structure's order.", "Spin–orbit coupling is left out, which can move the gradients at and beside In and Np. In our tests it moved some heavy elements' by next to nothing, and Bi's in Bi₂Se₃ by over half.", "The gradients are those of the magnetic state, whose order, uneven filling of the orbitals or slight distortion can give a site a gradient or an asymmetry that the structure's symmetry forbids. Where it makes a site's atoms differ, the largest is given. An NQR line leaves out the hyperfine field of that order, which would split it.", "The remaining notes are on the crystal's structure and ground state.", "A partly filled 5f shell has several states in r²SCAN, and a calculation can end in one that is up to 0.1 eV per atom above the lowest, with another gap and another ranking of the magnetic orders.", "The ground state's moments on neptunium are the spins alone, without the orbital moments that spin–orbit coupling brings. The real moments on neptunium, and their order, may be quite different, or they may vanish.", "r²SCAN puts the filled 5f levels of neptunium too high and the empty ones too low, which can close a gap, and then makes its magnetic order unreliable.", "r²SCAN+rVV10 can give a metal moments that are too large, or that the real one lacks, and can choose the wrong order."], "caution": "The crystal's structure or ground state is in some doubt; see the notes after the results.", "structure": {"cell": {"a": 7.198, "b": 4.09, "c": 7.279, "beta": 109.24}, "sites": [["Na", "1a", 0, 0, 0], ["Na", "1e", 0.5, 0.5, 0], ["In", "1f", 0, 0.5, 0.5], ["Np", "1g", 0.5, 0, 0.5], ["Se", "2m", 0.2293, 0, 0.7266], ["Se", "2n", 0.247, 0.5, 0.2623]], "relaxed_in": "r²SCAN+rVV10", "starting_structure": "a calculated one from the Alexandria database"}, "values": {"sites": {"Na1": {"Vzz_1e21_V_per_m2": -0.16, "asymmetry": 0.5, "isotope": "23Na", "quadrupole_coupling_size_MHz": 0.415, "highest_NQR_line_MHz": 0.216}, "Na2": {"Vzz_1e21_V_per_m2": -0.15, "asymmetry": 0.6, "isotope": "23Na", "quadrupole_coupling_size_MHz": 0.383, "highest_NQR_line_MHz": 0.202}, "In": {"Vzz_1e21_V_per_m2": 3.53, "asymmetry": 0.45, "Vzz_axis": "towards a neighbouring Se", "isotope": "115In", "quadrupole_coupling_size_MHz": 65.8, "highest_NQR_line_MHz": 10.8}, "Np": {"Vzz_1e21_V_per_m2": null}, "Se1": {"Vzz_1e21_V_per_m2": -15.8, "asymmetry": 0.49}, "Se2": {"Vzz_1e21_V_per_m2": 13.2, "asymmetry": 0.05}}}, "ground_state": {"method": "r²SCAN+rVV10", "program": "dft", "energy_above_hull_meV_per_atom": 37, "magnetic_order": "ferromagnetic", "kind_of_order_is_decided_in_this_method": false}, "notes_on_the_results": {"notes": ["In 10²¹ V/m², Vzz comes out as +11.2 (asymmetry 0.19) at Np. That isn't given as a value, since the f shell may be partly filled, and this calculation can't be relied on for which of its orbitals are filled.", "By Löwdin's projections, In's p orbital along the axis of Vzz holds 0.51 electrons, and the two across it 0.52 each on average. These counts move charge from anions to cations, so they compare only between sites with like neighbours, and to about 0.03 electron. In our tests an imbalance of under 0.2 electron followed the gradient poorly.", "At Na1, Na2, Se1 and Se2, a coarser mesh of k-points may change the gradient by up to a quarter, or by 0.04 × 10²¹ V/m² where it is small.", "The remaining notes are on the crystal's structure and ground state.", "The magnetic order is undecided, since the lowest states are too close to rank with confidence."]}, "run_times": {"this_property": ["r²SCAN+rVV10 single point with electric field gradients, 2 runs (8 atoms, spin-polarised): 2.3 min (972 k-points) and 5.3 min (1,936 k-points) on 16 vCPUs (Intel Xeon).", "r²SCAN+rVV10 single point (8 atoms, 432 k-points, spin-polarised): 2.2 min on 16 vCPUs (Intel Xeon).", "Together these used 2.6 vCPU-hours."]}}